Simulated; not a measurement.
{"material": "amorphous SiO₂/largely crystalline HfO₂ with an oxide layer of 75% Ce and 25% Dy", "family": "dipole layers between amorphous silica and largely crystalline hafnia", "design": {"dopant": "Ce", "codopant": "Dy", "share": 25}, "added_cations_1e14_per_cm2": {"Ce": 5.44, "Dy": 1.81}, "method": "Learned potentials made this structure. NEP89 quenched the two films, and PET-MAD relaxed them, and then, with every mass set to 25 u, melted the middle of the stack at 5000 K, held it at 3200 K for 4.5 ps, cooled it to 1400 K in 9 ps and then to 100 K, and relaxed it. r²SCAN in our DFT code at 500 eV (PAW, Γ point, dipole correction) then relaxed it for up to 12 steps, towards 0.12 eV/Å. Atoms tagged 0 stayed where the potentials put them, and those tagged 2 moved as one body. The undoped stacks' and crystalline oxides' values were calculated beforehand in our DFT code, with the same PAW files. A threshold shift is the vacuum step of a blank, which is the same stack with a layer of HfO₂, less this stack's. The learned potential is poor for open 4f shells, so it melted Y in place of Dy, and only the DFT relaxation tells the two apart. There Dy is trivalent, with its 4f electrons held in the core, so their levels are left out of the gap.", "check_against_measurements": "This method missed its check: for six elements, differences between mean shifts were 0.32 V off, where 0.25 was allowed and predicting no change gives 0.44. That supports a large change's direction, and not its size. The other quantities are unchecked. No measured shift was compared for Ce. Measured with Dy alone, in other stacks: about −0.25 V from a 1 nm cap, of which an unknown share reached the interface (Van Elshocht et al., Journal of Vacuum Science and Technology B 27, 209, 2009).", "limits": "There is no silicon channel, gate metal or fixed charge, and the layer was put at the interface by hand. The potentials have no explicit long-range electrostatics. PET-MAD's energies favour large dipoles more than r²SCAN's do, so it probably exaggerates differences between layers. The slab's free faces can set its gap. The melt's height is fixed by an assumed volume for each oxide, which the added thickness mostly repeats.", "note": "This is one small glass. Its step scatters from glass to glass by 0.6 to 1.2 V, depending on the layer, so only the mean of many is a prediction. A state's shares are as our DFT code divides it among the atoms, and another division would give other shares.", "caution": "Some of these results are doubtful; see the notes after them.", "zero_of_the_shifts": "The blank only adds HfO₂ to HfO₂, which should shift nothing, yet its vacuum step lies 0.26 ± 0.05 V from that of the stack with no layer, for an unknown cause. So the zero of these shifts is unsure by about that much, and those from the blank were mostly more negative than the measured ones.", "threshold_shift_of_all_cells_V": {"mean": -0.391, "standard_error": 0.057, "cells": 126, "mean_from_the_stack_with_no_layer": -0.13}, "r2SCAN": {"vacuum_step_hafnia_less_silica_eV": -2.211, "slab_gap_eV": 1.592, "highest_filled_state_shares": {"O": 0.91, "Si": 0.02, "Hf": 0.01, "Ce": 0.06, "Dy": 0.01}, "lowest_empty_state_shares": {"O": 0.03, "Si": 0.0, "Hf": 0.0, "Ce": 0.97, "Dy": 0.0}, "threshold_shift_V": 0.567, "largest_force_left_eV_per_angstrom": 0.757, "dopants": {"Ce": {"effective_coordination_number": 4.94, "oxygen_bond_angstrom": 2.228, "share_of_its_oxygens_on_Si": 0.25, "share_of_its_oxygens_on_Hf": 0.58}, "Dy": {"effective_coordination_number": 5.14, "oxygen_bond_angstrom": 2.264, "share_of_its_oxygens_on_Si": 0.27, "share_of_its_oxygens_on_Hf": 0.45}}, "Si_O_Si_bridges": 44, "oxygens_on_one_Si": 8, "O_O_bonds": 0}, "structure_from_the_learned_potentials": {"cell_angstrom": [10.5, 10.5, 29.0], "elements": "O Si Si O O Si Si O O Si O O Si O O O O O Si O O O O O O O O O Si O O Si O O O Si Si O O O Si O O O Si O O Si O O Si Si Si O Si O O O O Si O O Si Si Si O Si Si O O O O O O Hf O Hf Hf O O O O Hf Hf O Hf O O O O O O Hf Hf O O Hf Hf O O Hf O O Hf Hf O O O O Hf Hf O O Hf O O Hf O O O O O Hf O O Hf O Hf O Hf O O O O Hf O O O Hf O O O O Hf O O O O Ce Ce O Dy O O O O O O O Ce O Ce Ce Dy O O Ce", "tags": "01110100000101101000111101010101000000001111011110100011100101011101100111221122212122111222121122112212222111121121112212121211122222121122112111111111111111111111111", "positions_angstrom": [[0.079, 10.281, 7.473], [7.144, 5.211, 13.646], [6.853, 5.665, 10.729], [1.155, 3.579, 9.624], [1.404, 2.57, 7.269], [6.461, 3.252, 8.902], [5.028, 10.358, 6.837], [2.867, 2.865, 5.159], [10.083, 4.404, 7.493], [9.795, 4.608, 5.881], [2.537, 8.238, 8.241], [7.591, 2.567, 9.774], [1.362, 2.436, 5.648], [8.671, 8.863, 11.843], [3.183, 0.839, 10.172], [9.0, 10.304, 5.314], [6.762, 8.735, 9.986], [5.268, 10.115, 8.416], [1.043, 3.939, 8.069], [8.203, 4.44, 5.53], [9.086, 9.024, 9.14], [5.56, 6.518, 11.207], [9.655, 3.199, 11.257], [1.097, 9.854, 9.505], [4.459, 1.349, 6.534], [8.019, 1.374, 12.09], [0.972, 0.906, 5.257], [4.237, 8.448, 10.153], [0.024, 10.211, 5.835], [7.036, 10.361, 19.376], [4.045, 9.175, 6.304], [4.538, 1.613, 10.639], [6.815, 3.069, 7.313], [0.403, 8.743, 5.314], [2.076, 5.134, 7.674], [9.358, 0.05, 8.525], [3.682, 5.298, 7.896], [0.218, 3.483, 5.121], [10.279, 6.094, 5.431], [7.656, 1.917, 5.194], [4.133, 6.879, 10.573], [1.11, 1.474, 11.353], [8.121, 6.654, 10.44], [3.34, 1.093, 16.677], [0.621, 7.326, 6.054], [3.846, 5.707, 9.468], [6.966, 4.684, 12.061], [5.409, 9.531, 9.9], [5.498, 0.302, 10.92], [2.228, 7.192, 5.844], [1.818, 0.139, 10.724], [4.264, 2.882, 6.005], [7.805, 0.562, 6.059], [8.265, 0.832, 7.604], [8.681, 1.986, 10.772], [5.086, 2.514, 9.387], [6.511, 4.814, 9.381], [6.435, 10.212, 6.055], [4.238, 3.925, 7.262], [1.599, 7.803, 11.621], [4.31, 6.599, 7.142], [0.919, 7.443, 10.175], [3.308, 7.849, 6.852], [0.765, 3.057, 11.113], [1.022, 8.315, 8.817], [9.537, 0.992, 9.813], [7.058, 3.302, 5.742], [8.249, 8.322, 10.415], [2.965, 6.883, 11.7], [5.545, 3.432, 5.125], [0.199, 7.421, 7.639], [7.79, 3.882, 14.319], [9.736, 7.016, 20.212], [7.026, 7.148, 20.032], [4.344, 3.606, 22.354], [0.462, 3.609, 23.828], [5.858, 8.819, 19.664], [3.336, 0.308, 18.55], [5.76, 5.361, 21.871], [3.23, 5.356, 22.066], [2.904, 0.105, 23.876], [2.638, 3.721, 16.29], [7.008, 1.855, 23.454], [0.674, 5.465, 19.752], [8.482, 5.356, 22.066], [7.009, 8.854, 23.454], [5.848, 5.731, 14.5], [2.246, 5.265, 18.508], [7.844, 6.061, 16.566], [8.153, 7.104, 23.878], [5.713, 3.609, 23.826], [5.757, 1.859, 21.868], [6.121, 6.85, 16.202], [1.759, 8.853, 23.455], [8.236, 6.396, 13.513], [10.054, 2.208, 17.43], [1.759, 5.355, 23.456], [4.346, 7.106, 22.355], [5.118, 3.596, 20.053], [7.435, 4.977, 18.786], [1.759, 1.855, 23.454], [0.463, 0.109, 23.827], [4.472, 0.017, 20.28], [9.596, 3.606, 22.354], [9.595, 7.107, 22.354], [0.462, 7.11, 23.83], [0.508, 1.86, 21.87], [10.14, 5.54, 18.003], [10.328, 4.304, 15.608], [8.374, 6.841, 18.506], [5.739, 5.469, 19.693], [3.231, 8.855, 22.066], [6.557, 8.48, 15.204], [3.101, 7.318, 18.492], [8.154, 0.104, 23.877], [1.869, 9.256, 18.478], [0.358, 8.63, 16.394], [6.911, 2.496, 16.583], [2.904, 7.103, 23.878], [3.23, 1.858, 22.065], [6.925, 8.192, 17.78], [8.481, 8.856, 22.066], [1.372, 5.258, 16.558], [2.905, 3.605, 23.879], [1.747, 7.247, 20.002], [9.594, 0.107, 22.353], [1.696, 1.454, 18.885], [6.364, 1.739, 19.807], [9.911, 0.043, 20.208], [4.344, 0.106, 22.353], [5.712, 0.11, 23.827], [0.51, 5.36, 21.872], [8.481, 1.857, 22.064], [5.712, 7.109, 23.829], [0.377, 8.792, 19.759], [0.509, 8.859, 21.87], [4.439, 7.086, 20.178], [10.121, 7.38, 15.11], [7.009, 5.355, 23.455], [5.759, 8.859, 21.871], [6.806, 0.462, 14.599], [8.134, 2.339, 19.219], [8.155, 3.605, 23.878], [10.25, 1.884, 19.418], [1.927, 7.246, 16.773], [4.881, 2.987, 14.643], [8.942, 9.72, 15.904], [1.361, 4.09, 12.203], [8.446, 3.749, 16.995], [10.405, 5.516, 13.667], [4.399, 8.94, 18.168], [8.462, 8.548, 13.947], [10.246, 3.706, 20.227], [2.012, 2.224, 14.085], [4.514, 2.474, 12.006], [1.954, 9.406, 11.809], [1.875, 5.509, 14.536], [0.553, 7.263, 12.694], [5.144, 1.445, 18.283], [3.144, 3.794, 13.633], [1.09, 10.229, 15.594], [7.116, 10.244, 16.613], [6.528, 2.098, 13.446], [4.65, 2.918, 16.79], [9.766, 8.415, 18.107], [4.868, 6.08, 17.746], [1.364, 1.735, 16.063]]}, "structure_after_r2SCAN": {"cell_angstrom": [10.5, 10.5, 29.0], "elements": "O Si Si O O Si Si O O Si O O Si O O O O O Si O O O O O O O O O Si O O Si O O O Si Si O O O Si O O O Si O O Si O O Si Si Si O Si O O O O Si O O Si Si Si O Si Si O O O O O O Hf O Hf Hf O O O O Hf Hf O Hf O O O O O O Hf Hf O O Hf Hf O O Hf O O Hf Hf O O O O Hf Hf O O Hf O O Hf O O O O O Hf O O Hf O Hf O Hf O O O O Hf O O O Hf O O O O Hf O O O O Ce Ce O Dy O O O O O O O Ce O Ce Ce Dy O O Ce", "tags": "01110100000101101000111101010101000000001111011110100011100101011101100111221122212122111222121122112212222111121121112212121211122222121122112111111111111111111111111", "positions_angstrom": [[0.079, 10.281, 7.473], [7.745, 4.866, 13.461], [6.925, 5.601, 10.662], [1.237, 3.544, 9.613], [1.404, 2.57, 7.269], [6.597, 3.237, 8.902], [5.028, 10.358, 6.837], [2.867, 2.865, 5.159], [10.083, 4.404, 7.493], [9.795, 4.608, 5.881], [2.537, 8.238, 8.241], [7.943, 2.847, 9.662], [1.362, 2.436, 5.648], [8.547, 8.764, 11.725], [3.428, 0.688, 10.331], [9.0, 10.304, 5.314], [6.788, 8.449, 9.642], [5.268, 10.115, 8.416], [1.043, 3.939, 8.069], [8.203, 4.44, 5.53], [9.14, 9.013, 9.118], [5.616, 6.383, 11.254], [9.905, 3.115, 11.35], [1.202, 9.802, 9.516], [4.459, 1.349, 6.534], [8.011, 1.396, 11.933], [0.972, 0.906, 5.257], [4.298, 8.295, 10.124], [0.024, 10.211, 5.835], [7.996, 9.36, 19.593], [4.045, 9.175, 6.304], [4.884, 1.351, 10.669], [6.815, 3.069, 7.313], [0.403, 8.743, 5.314], [2.076, 5.134, 7.674], [9.358, 0.05, 8.525], [3.682, 5.298, 7.896], [0.218, 3.483, 5.121], [10.279, 6.094, 5.431], [7.656, 1.917, 5.194], [4.178, 6.749, 10.608], [1.232, 1.311, 11.265], [8.205, 6.555, 10.327], [4.104, 0.396, 16.7], [0.621, 7.326, 6.054], [3.85, 5.623, 9.483], [7.277, 4.629, 11.927], [5.487, 9.324, 9.784], [5.767, -0.01, 10.874], [2.228, 7.192, 5.844], [2.008, -0.0, 10.726], [4.264, 2.882, 6.005], [7.805, 0.562, 6.059], [8.265, 0.832, 7.604], [8.821, 2.059, 10.728], [5.388, 2.287, 9.429], [6.434, 4.788, 9.346], [6.435, 10.212, 6.055], [4.238, 3.925, 7.262], [1.647, 7.697, 11.695], [4.31, 6.599, 7.142], [0.912, 7.411, 10.241], [3.308, 7.849, 6.852], [0.989, 2.89, 11.066], [1.039, 8.27, 8.848], [9.607, 0.974, 9.809], [7.058, 3.302, 5.742], [8.251, 8.21, 10.264], [2.993, 6.762, 11.72], [5.545, 3.432, 5.125], [0.199, 7.421, 7.639], [8.534, 3.527, 13.933], [10.679, 6.024, 20.083], [7.947, 6.166, 19.903], [5.254, 2.577, 22.206], [1.372, 2.58, 23.68], [6.779, 7.84, 19.56], [4.261, -0.735, 18.336], [6.67, 4.332, 21.723], [4.14, 4.327, 21.918], [3.814, -0.924, 23.728], [3.298, 2.846, 16.045], [7.918, 0.826, 23.306], [1.586, 4.446, 19.624], [9.392, 4.328, 21.918], [7.919, 7.826, 23.306], [6.54, 5.224, 14.502], [3.116, 4.222, 18.348], [8.617, 5.203, 16.567], [9.064, 6.076, 23.73], [6.623, 2.58, 23.678], [6.667, 0.83, 21.721], [6.99, 6.17, 16.225], [2.669, 7.825, 23.308], [8.875, 6.03, 13.495], [11.119, 1.098, 17.358], [2.669, 4.326, 23.309], [5.256, 6.078, 22.207], [6.031, 2.561, 19.706], [8.483, 3.995, 18.803], [2.669, 0.826, 23.306], [1.373, -0.92, 23.68], [5.374, -0.953, 20.078], [10.506, 2.577, 22.206], [10.505, 6.079, 22.206], [1.372, 6.082, 23.682], [1.418, 0.831, 21.723], [11.011, 4.577, 17.904], [11.043, 3.266, 15.503], [9.314, 5.935, 18.403], [6.714, 4.458, 19.575], [4.141, 7.826, 21.918], [7.475, 7.89, 15.303], [4.061, 6.224, 18.367], [9.064, -0.924, 23.729], [2.736, 8.272, 18.229], [1.461, 7.689, 16.343], [7.63, 2.076, 16.3], [3.814, 6.074, 23.731], [4.14, 0.829, 21.917], [7.922, 7.408, 17.767], [9.391, 7.828, 21.918], [2.067, 4.409, 16.377], [3.815, 2.576, 23.732], [2.682, 6.237, 19.844], [10.504, -0.922, 22.205], [2.769, 0.36, 19.131], [7.239, 0.694, 19.59], [10.828, -0.984, 20.06], [5.254, -0.922, 22.205], [6.622, -0.918, 23.679], [1.42, 4.332, 21.724], [9.391, 0.828, 21.916], [6.622, 6.08, 23.682], [1.337, 7.794, 19.626], [1.419, 7.83, 21.722], [5.385, 6.06, 20.071], [11.221, 5.968, 15.517], [7.919, 4.326, 23.308], [6.669, 7.83, 21.723], [8.434, -0.176, 14.694], [8.97, 1.241, 18.806], [9.065, 2.576, 23.731], [11.372, 0.815, 19.333], [3.012, 6.257, 16.637], [5.493, 2.265, 14.732], [10.177, 8.663, 15.728], [1.767, 3.733, 12.192], [9.404, 2.813, 17.094], [10.927, 4.884, 13.725], [5.321, 7.857, 18.012], [9.144, 8.204, 13.645], [11.111, 2.679, 20.035], [2.651, 1.428, 13.775], [5.025, 2.236, 12.01], [2.038, 9.29, 11.838], [2.569, 4.745, 14.391], [0.673, 7.241, 12.908], [6.238, 0.315, 17.93], [3.758, 3.142, 13.55], [2.316, 9.195, 15.48], [8.407, 9.414, 16.638], [7.368, 1.632, 13.957], [5.36, 2.196, 16.898], [10.724, 7.463, 17.994], [5.833, 5.051, 17.684], [2.169, 0.788, 15.678]]}, "notes_on_the_results": {"known_limit": "Where our DFT code holds a lanthanide's 4f shell in the core, it uses pslibrary's PAW files with an added f projector. That projector was set by agreement with VASP, so a repeat in VASP isn't wholly independent. "}, "run_times": ["melt and quench of 2 cells with the learned potential PET-MAD, 64 runs (167 atoms): 2,269 to 6,037 s each on 4 vCPUs (AMD EPYC, Intel Xeon).", "r²SCAN relaxation in our DFT code, 127 runs (167 atoms): 453 to 4,989 s each on 16 vCPUs (AMD EPYC, Intel Xeon).", "HSE06 single point in our DFT code, 4 runs (167 atoms): 740 to 1,771 s each on 16 vCPUs (Intel Xeon).", "r²SCAN relaxation in our DFT code, with no result as it passed its time limit: 21,604 s on 16 vCPUs (Intel Xeon)."]}